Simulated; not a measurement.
{"formula": "Ti3PtO", "space_group": "Cmcm", "property": "plasma frequency and Fermi velocity", "method": {"name": "r²SCAN", "program": "The DFT code and BoltzTraP2 26.3.1", "known_error": "In our tests on 28 metals, its plasma frequencies missed the measured ones by 13% in the median and were mostly too high, most of all in the magnets Fe and FeSn, at 1.7 and 2.6 times the measured."}, "notes": ["BoltzTraP2 interpolated the bands from 264 irreducible k-points. The sums over the Fermi surface are at 300 K, without spin–orbit coupling. The plasma frequency is Drude's, unscreened. All electrons are taken to have one mean free path λ, which isn't calculated. Correlations that make electrons heavier are left out."], "caution": "The crystal's structure or ground state is in some doubt; see the notes after the results.", "structure": {"cell": {"a": 3.1, "b": 10.613, "c": 8.311}, "sites": [["Ti", "4c", 0, 0.0436, 0.25], ["Ti", "8f", 0, 0.3723, 0.0488], ["Pt", "4c", 0, 0.7502, 0.25], ["O", "4a", 0, 0, 0]], "relaxed_in": "r²SCAN", "starting_structure": "a calculated one from the Open Quantum Materials Database"}, "values": {"plasma_frequency_eV": 3.09, "rms_fermi_velocity_1e5_m_per_s": 2.67, "resistivity_times_mean_free_path_1e-16_ohm_m2": 14.7, "lowest_plasma_frequency_eV": 2.32, "highest_plasma_frequency_eV": 3.7, "resistivity_times_mean_free_path_along_best_axis_1e-16_ohm_m2": 11.1, "resistivity_times_mean_free_path_along_worst_axis_1e-16_ohm_m2": 21.0}, "ground_state": {"method": "r²SCAN", "program": "dft", "energy_above_hull_meV_per_atom": 25, "magnetic_order": "none"}, "notes_on_the_results": {"notes": ["The plasma frequency is 3.70 eV along a, 3.10 along c and 2.32 along b, with a root mean square of 3.09. On their own k-mesh, these sums have 0.70 states per eV and atom at the Fermi level.", "The resistivity times λ is 11.1 × 10⁻¹⁶ Ω m² along a, 15.2 along c and 21.0 along b, with a harmonic mean of 14.7.", "The remaining notes are on the crystal's structure and ground state.", "The crystal lies 25 meV per atom above another structure of this formula, one built by analogy in space group I4/mcm."]}, "run_times": {"this_property": ["r²SCAN single point with band energies, 3 runs (10 atoms, 432 k-points): from 13 s (bands at 264 k-points) to 28 s (bands at 320 k-points) on 16 vCPUs (Intel Xeon), summing to 57 s.", "BoltzTraP2, band interpolation and Boltzmann transport, 2 runs (10 atoms, 8 bands): 3 s (120 irreducible k-points) and 4 s (264 irreducible k-points) on 4 vCPUs (AMD EPYC).", "Together these used 16 vCPU-minutes."]}}